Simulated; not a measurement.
{"material": "amorphous SiO₂/largely crystalline HfO₂ with an oxide layer of 75% Pr and 25% Ba", "family": "dipole layers between amorphous silica and largely crystalline hafnia", "design": {"dopant": "Ba", "codopant": "Pr", "share": 75}, "added_cations_1e14_per_cm2": {"Ba": 1.81, "Pr": 5.44}, "method": "Learned potentials made this structure. NEP89 quenched the two films, and PET-MAD relaxed them, and then, with every mass set to 25 u, melted the middle of the stack at 5000 K, held it at 3200 K for 4.5 ps, cooled it to 1400 K in 9 ps and then to 100 K, and relaxed it. r²SCAN in our DFT code at 500 eV (PAW, Γ point, dipole correction) then relaxed it for up to 12 steps, towards 0.12 eV/Å. Atoms tagged 0 stayed where the potentials put them, and those tagged 2 moved as one body. The undoped stacks' and crystalline oxides' values were calculated beforehand in our DFT code, with the same PAW files. A threshold shift is the vacuum step of a blank, which is the same stack with a layer of HfO₂, less this stack's. The learned potential is poor for open 4f shells, so it melted La in place of Pr, and only the DFT relaxation tells the two apart. There Pr is trivalent, with its 4f electrons held in the core, so their levels are left out of the gap.", "check_against_measurements": "This method missed its check: for six elements, differences between mean shifts were 0.32 V off, where 0.25 was allowed and predicting no change gives 0.44. That supports a large change's direction, and not its size. The other quantities are unchecked. No measured shift was compared for Ba. No measured shift was compared for Pr.", "limits": "There is no silicon channel, gate metal or fixed charge, and the layer was put at the interface by hand. The potentials have no explicit long-range electrostatics. PET-MAD's energies favour large dipoles more than r²SCAN's do, so it probably exaggerates differences between layers. The slab's free faces can set its gap. The melt's height is fixed by an assumed volume for each oxide, which the added thickness mostly repeats.", "note": "This is one small glass. Its step scatters from glass to glass by 0.6 to 1.2 V, depending on the layer, so only the mean of many is a prediction. A state's shares are as our DFT code divides it among the atoms, and another division would give other shares.", "caution": "Some of these results are doubtful; see the notes after them.", "zero_of_the_shifts": "The blank only adds HfO₂ to HfO₂, which should shift nothing, yet its vacuum step lies 0.26 ± 0.05 V from that of the stack with no layer, for an unknown cause. So the zero of these shifts is unsure by about that much, and those from the blank were mostly more negative than the measured ones.", "threshold_shift_of_all_cells_V": {"mean": -0.905, "standard_error": 0.081, "cells": 128, "mean_from_the_stack_with_no_layer": -0.641}, "r2SCAN": {"vacuum_step_hafnia_less_silica_eV": -2.048, "slab_gap_eV": 3.204, "highest_filled_state_shares": {"O": 0.94, "Si": 0.04, "Hf": 0.0, "Pr": 0.0, "Ba": 0.02}, "lowest_empty_state_shares": {"O": 0.4, "Si": 0.0, "Hf": 0.59, "Pr": 0.0, "Ba": 0.0}, "threshold_shift_V": 0.62, "largest_force_left_eV_per_angstrom": 0.148, "dopants": {"Ba": {"effective_coordination_number": 5.49, "oxygen_bond_angstrom": 2.712, "share_of_its_oxygens_on_Si": 0.62, "share_of_its_oxygens_on_Hf": 0.31}, "Pr": {"effective_coordination_number": 5.72, "oxygen_bond_angstrom": 2.436, "share_of_its_oxygens_on_Si": 0.64, "share_of_its_oxygens_on_Hf": 0.29}}, "Si_O_Si_bridges": 40, "oxygens_on_one_Si": 16, "O_O_bonds": 0}, "structure_from_the_learned_potentials": {"cell_angstrom": [10.5, 10.5, 30.0], "elements": "O Si Si Si O O O Si O O O Si Si O Si O Si Si Si O Si O O Si O O O Si Si O O O O O Si O O Si O O Si O O O O Si O O Si O O O O Si O Si O O O Si Si O O Si O O O O O O O O O O O O O O O Hf O O O Hf O O O Hf O O Hf O Hf O O O O Hf O O O Hf O O Hf O O Hf Hf Hf O O O Hf O Hf O O O O O Hf Hf Hf Hf O O O Hf Hf O O Hf O O O Hf Hf Hf O Hf O O O Pr O Pr O O Pr Ba O Pr O Pr O O Pr O O Ba O O", "tags": "0011110000011011100100011010011000111010011111001101010011111000110111101221211111121212122121112112222112212112212122121212211112221222112122211111111111111111111", "positions_angstrom": [[3.377, 3.662, 6.148], [4.443, 4.417, 7.132], [7.37, 6.792, 9.17], [1.614, 6.511, 15.765], [9.723, 5.808, 12.081], [2.732, 7.334, 12.0], [4.053, 10.207, 8.597], [3.452, 9.07, 7.594], [10.32, 10.194, 5.962], [0.429, 7.787, 7.245], [9.6, 4.135, 7.46], [6.737, 4.897, 16.424], [4.962, 10.027, 9.989], [0.727, 4.237, 5.505], [10.256, 6.65, 13.38], [4.654, 0.675, 10.996], [2.236, 0.264, 12.957], [1.226, 7.245, 8.594], [0.24, 4.218, 8.578], [5.134, 6.561, 12.541], [5.361, 7.169, 7.077], [0.87, 9.965, 8.417], [9.397, 2.346, 5.471], [1.483, 8.246, 11.51], [0.723, 1.543, 10.128], [4.699, 8.564, 6.69], [7.907, 9.23, 11.811], [9.644, 3.925, 5.873], [10.428, 0.563, 9.092], [3.558, 10.437, 13.817], [9.168, 10.474, 9.874], [4.219, 6.012, 7.01], [7.773, 5.666, 8.104], [6.551, 6.678, 6.085], [1.333, 2.517, 11.273], [8.66, 1.652, 13.488], [9.827, 4.166, 9.934], [0.819, 9.331, 6.917], [9.214, 4.112, 14.302], [2.749, 7.837, 8.432], [1.814, 3.294, 6.351], [7.626, 5.877, 10.541], [2.161, 3.779, 10.6], [4.678, 0.549, 16.905], [8.143, 3.794, 11.944], [4.241, 7.14, 11.315], [6.019, 4.172, 6.74], [0.948, 5.666, 8.69], [7.935, 9.459, 10.234], [6.56, 10.017, 9.589], [9.992, 1.498, 7.839], [1.863, 9.797, 11.652], [1.41, 1.772, 5.941], [3.749, 4.295, 10.239], [2.364, 9.515, 6.466], [7.235, 5.285, 6.595], [4.671, 8.526, 10.657], [0.904, 5.93, 14.286], [0.839, 7.801, 10.097], [8.874, 4.913, 11.001], [9.204, 3.097, 13.072], [4.112, 3.984, 8.657], [5.928, 7.349, 8.605], [10.37, 1.303, 6.257], [4.547, 3.813, 11.54], [1.468, 5.384, 16.919], [1.483, 3.366, 7.949], [8.301, 8.078, 9.392], [2.337, 1.745, 12.274], [0.375, 7.996, 12.678], [3.862, 5.938, 10.269], [8.346, 4.826, 5.478], [7.341, 9.025, 18.579], [3.303, 5.274, 22.711], [10.302, 0.023, 22.708], [8.529, 1.369, 20.905], [6.802, 7.801, 22.521], [5.207, 3.882, 20.3], [7.984, 4.38, 17.374], [3.281, 8.13, 20.327], [5.022, 6.68, 20.854], [5.374, 4.666, 17.32], [1.494, 1.439, 20.76], [10.303, 3.8, 24.097], [10.231, 9.409, 18.757], [8.551, 2.506, 24.468], [8.351, 3.833, 20.379], [1.552, 1.136, 22.991], [1.535, 9.205, 20.554], [5.051, 7.758, 24.476], [3.303, 3.798, 24.094], [8.879, 10.017, 15.823], [5.054, 1.135, 22.991], [10.177, 6.707, 18.782], [1.491, 6.662, 20.764], [6.793, 6.332, 18.974], [3.301, 2.547, 22.508], [8.544, 0.008, 19.306], [5.02, 1.37, 20.847], [1.556, 4.946, 24.528], [3.302, 0.02, 22.705], [8.552, 6.392, 23.008], [1.552, 2.506, 24.462], [0.15, 3.042, 12.27], [1.499, 5.398, 19.021], [8.553, 10.203, 24.525], [10.303, 5.276, 22.715], [6.862, 7.929, 20.322], [10.301, 9.055, 24.104], [1.451, 0.213, 18.993], [3.266, 6.73, 18.867], [5.052, 2.505, 24.463], [10.295, 2.551, 22.51], [8.646, 5.325, 19.092], [5.053, 4.945, 24.526], [10.331, 8.032, 20.4], [10.293, 7.802, 22.522], [8.55, 7.76, 24.483], [3.315, 1.532, 18.956], [6.801, 2.549, 22.508], [10.107, 1.434, 18.875], [8.552, 1.139, 22.994], [6.747, 2.529, 20.461], [5.054, 6.387, 23.004], [6.804, 3.798, 24.096], [5.143, 9.124, 20.202], [3.15, 9.473, 18.633], [10.349, 4.141, 18.819], [4.888, 0.205, 18.851], [3.302, 9.054, 24.1], [6.804, 5.274, 22.713], [1.554, 10.201, 24.522], [10.296, 2.788, 20.381], [5.051, 10.201, 24.523], [1.55, 7.759, 24.475], [8.554, 4.947, 24.529], [4.871, 5.494, 19.112], [3.255, 2.854, 20.436], [6.802, 9.053, 24.102], [1.532, 3.961, 20.623], [1.552, 6.388, 23.005], [6.803, 0.021, 22.708], [3.3, 7.799, 22.52], [8.592, 6.611, 20.831], [2.73, 9.627, 15.877], [6.814, 1.234, 18.898], [7.17, 5.816, 13.627], [9.03, 7.27, 14.22], [0.876, 7.914, 16.11], [9.309, 9.906, 13.557], [5.404, 1.789, 12.923], [1.022, 0.126, 14.03], [3.283, 5.089, 13.478], [3.199, 4.173, 18.784], [8.952, 8.059, 16.702], [1.617, 0.758, 17.036], [3.126, 6.74, 15.252], [3.773, 2.771, 16.739], [6.409, 4.119, 15.025], [7.096, 6.416, 15.942], [9.758, 2.263, 16.241], [8.57, 9.166, 20.792], [3.464, 3.31, 14.676]]}, "structure_after_r2SCAN": {"cell_angstrom": [10.5, 10.5, 30.0], "elements": "O Si Si Si O O O Si O O O Si Si O Si O Si Si Si O Si O O Si O O O Si Si O O O O O Si O O Si O O Si O O O O Si O O Si O O O O Si O Si O O O Si Si O O Si O O O O O O O O O O O O O O O Hf O O O Hf O O O Hf O O Hf O Hf O O O O Hf O O O Hf O O Hf O O Hf Hf Hf O O O Hf O Hf O O O O O Hf Hf Hf Hf O O O Hf Hf O O Hf O O O Hf Hf Hf O Hf O O O Pr O Pr O O Pr Ba O Pr O Pr O O Pr O O Ba O O", "tags": "0011110000011011100100011010011000111010011111001101010011111000110111101221211111121212122121112112222112212112212122121212211112221222112122211111111111111111111", "positions_angstrom": [[3.377, 3.662, 6.148], [4.443, 4.417, 7.132], [7.35, 6.791, 9.154], [1.196, 6.431, 15.615], [9.584, 5.786, 11.957], [2.643, 7.301, 11.982], [4.053, 10.207, 8.597], [3.452, 9.07, 7.594], [10.32, 10.194, 5.962], [0.429, 7.787, 7.245], [9.6, 4.135, 7.46], [6.046, 4.882, 16.039], [4.961, 10.04, 9.973], [0.727, 4.237, 5.505], [10.102, 6.646, 13.224], [4.689, 0.702, 10.972], [2.144, 0.182, 12.823], [1.226, 7.245, 8.594], [0.24, 4.218, 8.578], [5.071, 6.632, 12.48], [5.361, 7.169, 7.077], [0.87, 9.965, 8.417], [9.397, 2.346, 5.471], [1.404, 8.213, 11.459], [0.676, 1.568, 10.123], [4.699, 8.564, 6.69], [7.816, 9.189, 11.757], [9.644, 3.925, 5.873], [10.428, 0.563, 9.092], [3.42, 10.274, 13.701], [9.167, 10.452, 9.873], [4.219, 6.012, 7.01], [7.773, 5.666, 8.104], [6.551, 6.678, 6.085], [1.286, 2.536, 11.267], [8.574, 1.604, 13.375], [9.799, 4.128, 9.899], [0.819, 9.331, 6.917], [8.891, 4.074, 14.18], [2.749, 7.837, 8.432], [1.814, 3.294, 6.351], [7.503, 5.834, 10.512], [2.11, 3.787, 10.585], [3.977, 0.374, 16.642], [8.06, 3.715, 11.791], [4.149, 7.164, 11.26], [6.019, 4.172, 6.74], [0.948, 5.666, 8.69], [7.918, 9.445, 10.187], [6.546, 9.984, 9.527], [9.992, 1.498, 7.839], [1.805, 9.757, 11.498], [1.41, 1.772, 5.941], [3.695, 4.325, 10.232], [2.364, 9.515, 6.466], [7.235, 5.285, 6.595], [4.596, 8.55, 10.628], [0.738, 5.869, 14.077], [0.76, 7.77, 10.065], [8.781, 4.858, 10.883], [9.092, 3.06, 12.957], [4.112, 3.984, 8.657], [5.928, 7.349, 8.605], [10.37, 1.303, 6.257], [4.468, 3.901, 11.575], [0.923, 5.195, 16.621], [1.483, 3.366, 7.949], [8.309, 8.046, 9.39], [2.276, 1.679, 12.207], [0.25, 8.009, 12.6], [3.799, 5.968, 10.209], [8.346, 4.826, 5.478], [6.636, 8.734, 18.232], [2.549, 5.003, 22.347], [9.548, -0.248, 22.344], [7.793, 1.103, 20.548], [6.048, 7.53, 22.156], [4.495, 3.604, 19.86], [7.166, 4.137, 17.002], [2.564, 7.862, 19.972], [4.267, 6.401, 20.482], [4.61, 4.692, 16.816], [0.736, 1.172, 20.417], [9.549, 3.529, 23.732], [9.511, 9.136, 18.419], [7.797, 2.236, 24.104], [7.618, 3.569, 19.988], [0.798, 0.866, 22.626], [0.813, 8.928, 20.196], [4.298, 7.488, 24.112], [2.549, 3.528, 23.729], [8.348, 9.964, 15.628], [4.3, 0.865, 22.626], [9.433, 6.446, 18.409], [0.727, 6.386, 20.422], [6.056, 6.056, 18.64], [2.547, 2.277, 22.143], [7.814, -0.266, 18.95], [4.308, 1.11, 20.504], [0.802, 4.676, 24.163], [2.548, -0.25, 22.34], [7.799, 6.121, 22.644], [0.798, 2.235, 24.097], [0.086, 3.044, 12.266], [0.762, 5.142, 18.686], [7.799, 9.932, 24.16], [9.549, 5.005, 22.351], [6.132, 7.651, 19.954], [9.548, 8.785, 23.739], [0.736, -0.045, 18.638], [2.509, 6.465, 18.538], [4.299, 2.234, 24.098], [9.541, 2.281, 22.145], [7.895, 5.067, 18.708], [4.299, 4.674, 24.162], [9.597, 7.764, 20.046], [9.54, 7.532, 22.157], [7.796, 7.489, 24.118], [2.576, 1.237, 18.703], [6.047, 2.278, 22.144], [9.386, 1.153, 18.549], [7.798, 0.868, 22.629], [6.027, 2.274, 20.1], [4.301, 6.117, 22.64], [6.05, 3.528, 23.732], [4.425, 8.857, 19.874], [2.459, 9.21, 18.283], [9.612, 3.868, 18.425], [4.176, -0.033, 18.567], [2.549, 8.784, 23.735], [6.051, 5.004, 22.348], [0.8, 9.931, 24.157], [9.558, 2.524, 20.023], [4.298, 9.93, 24.158], [0.796, 7.489, 24.11], [7.8, 4.676, 24.164], [4.125, 5.235, 18.689], [2.531, 2.612, 20.094], [6.049, 8.783, 23.738], [0.787, 3.694, 20.264], [0.799, 6.118, 22.64], [6.05, -0.25, 22.344], [2.546, 7.528, 22.155], [7.862, 6.336, 20.466], [2.346, 9.37, 15.613], [6.102, 0.964, 18.559], [7.079, 5.751, 13.295], [8.832, 7.215, 14.047], [0.371, 7.786, 15.951], [9.154, 9.864, 13.479], [5.161, 1.796, 12.992], [0.903, -0.008, 13.863], [3.403, 5.146, 13.616], [2.46, 3.891, 18.422], [8.458, 7.902, 16.411], [0.976, 0.62, 16.743], [2.731, 6.87, 15.319], [2.698, 2.399, 16.444], [5.748, 4.296, 14.53], [6.677, 6.345, 15.686], [8.929, 2.16, 16.072], [7.835, 8.904, 20.446], [3.071, 3.161, 14.466]]}, "notes_on_the_results": {"known_limit": "Where our DFT code holds a lanthanide's 4f shell in the core, it uses pslibrary's PAW files with an added f projector. That projector was set by agreement with VASP, so a repeat in VASP isn't wholly independent. "}, "run_times": ["melt and quench of 2 cells with the learned potential PET-MAD, 64 runs (163 atoms): 4,009 to 5,451 s each on 4 vCPUs (AMD EPYC).", "r²SCAN relaxation in our DFT code, 128 runs (163 atoms): 138 to 1,197 s each on 16 vCPUs (AMD EPYC, Intel Xeon).", "HSE06 single point in our DFT code, 4 runs (163 atoms): 580 to 788 s each on 16 vCPUs (AMD EPYC)."]}